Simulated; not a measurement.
{"formula": "Ba2CuZrTe5", "space_group": "Cmc2_1", "property": "relaxed structure and formation energy", "method": {"name": "r²SCAN+rVV10", "program": "dft"}, "notes": ["A learned potential took the relaxation's first steps, and DFT finished it. No distortion of lower symmetry was looked for, except any that an order of spins or orbitals brings, so the crystal may be unstable against one.", "The values with spin–orbit coupling rest on a further run, with no atom moved. All the others leave it out.", "The hull is built from a list of measured and predicted phases of these elements, in the same method. Most of those were relaxed by a learned potential and then loosely by DFT, which in a few left the potential's cell as it was.", "In our tests the cohesive energies of 22 transition metals missed by 0.4 eV per atom on average, and a compound carries its elements' errors in proportion.", "The states at the Fermi level are averaged over about 0.1 eV.", "A label such as Ba1 counts that element's sites, in the structure's order.", "The formation energy is relative to bcc Ba, fcc Cu, ω-Zr (lower in r²SCAN+rVV10 than its usual form) and trigonal Te.", "Our list of phases has no other structure of this formula, so none was compared."], "structure": {"cell": {"a": 4.362, "b": 19.801, "c": 13.642}, "sites": [["Ba", "4a", 0, 0.1199, 0], ["Ba", "4a", 0, 0.1229, 0.3658], ["Cu", "4a", 0, 0.4273, 0.0995], ["Zr", "4a", 0, 0.1891, 0.6874], ["Te", "4a", 0, 0.0433, 0.6949], ["Te", "4a", 0, 0.3023, 0.3315], ["Te", "4a", 0, 0.3017, 0.0411], ["Te", "4a", 0, 0.3377, 0.6831], ["Te", "4a", 0, 0.4971, 0.9396]], "relaxed_in": "r²SCAN+rVV10", "before_relaxation": {"source": "a calculated one from the Alexandria database", "space_group": "Cmc2_1", "cell": {"a": 4.373, "b": 20.416, "c": 13.732}, "sites": [["Ba", "4a", 0, 0.12, 0], ["Ba", "4a", 0, 0.1216, 0.3708], ["Cu", "4a", 0, 0.4211, 0.1096], ["Zr", "4a", 0, 0.1904, 0.6919], ["Te", "4a", 0, 0.0501, 0.7075], ["Te", "4a", 0, 0.298, 0.3367], ["Te", "4a", 0, 0.2999, 0.0453], ["Te", "4a", 0, 0.3366, 0.6863], ["Te", "4a", 0, 0.495, 0.9541]]}}, "values": {"formation_energy_eV_per_atom": -1.269, "energy_above_hull_meV_per_atom": 54, "cohesive_energy_eV_per_atom": 4.28, "band_gap_eV": 0.0, "states_at_fermi_level_per_eV_per_atom": 0.39, "unenhanced_sommerfeld_coefficient_mJ_per_K2_per_mol_of_atoms": 0.93, "density_g_per_cm3": 6.02, "volume_Å3_per_atom": 32.73, "magnetic_order": "none", "formation_energy_with_spin_orbit_eV_per_atom": -1.27, "band_gap_with_spin_orbit_eV": 0.0, "states_at_fermi_level_with_spin_orbit_per_eV_per_atom": 0.36, "dimensions_of_bonding": 3, "is_polar": true, "nearest_neighbours_Å": {"Cu–Te": 2.58, "Zr–Te": 2.89, "Ba–Te": 3.37}, "neighbours": {"Ba1": "8 Te (7 at 3.37 to 3.64 and 1 at 4.19 Å) [1 more Te at 4.43 Å]", "Ba2": "8 Te (7 at 3.38 to 3.58 and 1 at 4.03 Å) and 2 Cu at 3.99 Å [1 more Te at 4.76 Å]", "Cu": "4 Te (1 at 2.58 and 3 at 2.61 Å) and 2 Zr at 3.39 Å [CuTe₄ tetrahedron, angles 105 to 114°]", "Zr": "6 Te (1 at 2.89, 3 at 2.94 and 2 at 2.96 Å) and 2 Cu at 3.39 Å [ZrTe₆ octahedron, angles 84 to 96°]", "Te1": "2 Cu at 2.61 Å (114° apart), 1 Zr at 2.89 Å and 2 Ba at 4.03 and 4.19 Å", "Te2": "2 Zr at 2.94 Å (96° apart) and 3 Ba (2 at 3.52 and 1 at 3.58 Å)", "Te3": "1 Cu at 2.61 Å, 2 Zr at 2.96 Å and 3 Ba (2 at 3.56 and 1 at 3.64 Å)", "Te4": "1 Zr at 2.94 Å and 4 Ba (2 at 3.40 and 2 at 3.42 Å)", "Te5": "1 Cu at 2.58 Å and 4 Ba (2 at 3.37 and 2 at 3.38 Å)"}, "lowest_mixture_of_other_formulas": [{"formula": "BaTe", "space_group": "Fm-3m", "share_of_atoms": 0.444, "formation_energy_eV_per_atom": -2.114, "structure_is_from": "the Materials Project"}, {"formula": "Cu2ZrTe3", "space_group": "C2/m", "share_of_atoms": 0.333, "formation_energy_eV_per_atom": -0.595, "structure_is_from": "the Materials Project"}, {"formula": "ZrTe3", "space_group": "P2_1/m", "share_of_atoms": 0.222, "formation_energy_eV_per_atom": -0.831, "structure_is_from": "the Materials Project"}], "energy_above_that_mixture_meV_per_atom": 54}, "notes_on_the_results": {"notes": ["Through its 8 Te, Ba1 shares faces with 3 Ba, edges with 3 Ba, 2 Cu and 3 Zr, and corners with 4 Ba, 1 Cu and 3 Zr. Through its 8 Te, Ba2 shares faces with 3 Ba, edges with 3 Ba, 2 Cu and 3 Zr, and corners with 4 Ba, 2 Cu and 3 Zr. Through its 4 Te, Cu shares edges with 4 Ba and 2 Zr, and corners with 3 Ba and 2 Cu (Cu–Te–Cu 114°). Through its 6 Te, Zr shares edges with 6 Ba, 2 Cu and 2 Zr, and corners with 6 Ba.", "No lower state came from starting with parallel or opposed spins."], "on_the_method": {"known_error": "On compounds with a large volume per atom in our tests, it missed measured formation enthalpies by 0.06 eV per atom and volumes by 1.7% on average. Its competing phases and elements may have used any of our builds. Put on one zero, their energies agreed within 0.13 meV per atom in nine of ten, but about one magnetic run in fifty ended in another state."}}, "run_times": {"relaxation_and_ground_state": ["The learned potential PET-MAD, first guess at the structure, which DFT may not use (18 atoms): 15 s on 4 vCPUs (AMD EPYC).", "r²SCAN+rVV10 single point (18 atoms, 20 k-points, spin-polarised): 86 s on 4 vCPUs (Intel Xeon).", "r²SCAN+rVV10 single point, 12 runs: from 16 s (18 atoms, 81 k-points, light settings) to 3.1 min (36 atoms, 40 k-points, spin-polarised, light settings) on 16 vCPUs (Intel Xeon), summing to 13 min.", "r²SCAN+rVV10 relaxation (18 atoms, 81 k-points, 7 steps): 64 s on 16 vCPUs (Intel Xeon).", "r²SCAN+rVV10 single point with band energies (18 atoms, 80 k-points, bands at 98 k-points): 1.9 min on 16 vCPUs (Intel Xeon).", "r²SCAN+rVV10 single point with density of states (18 atoms, 60 k-points, 480-point k-mesh for the density of states): 52 s on 16 vCPUs (Intel Xeon).", "r²SCAN+rVV10+SOC single point with density of states (18 atoms, 60 k-points, 480-point k-mesh for the density of states): 3.5 min on 16 vCPUs (Intel Xeon).", "Together these used 5.6 vCPU-hours."]}}